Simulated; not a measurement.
{"formula": "VS2", "space_group": "P-3m1", "property": "magnetic moments under pressure", "method": {"name": "r²SCAN+rVV10, from cells of slightly less and more volume with the shape and atoms relaxed, at 0 K", "program": "dft", "known_error": "In our tests of r²SCAN on three strongly magnetic metals, the net moment's fall with pressure was within 12% of the measured one in two of them, but three times too small in YFe₂, and in 29 crystals whose d ln m/d ln V was 1 or more, another meta-GGA found no magnetic order in half, and typically differed by a factor of two in the rest."}, "notes": ["Its molecules, chains or layers are only weakly bound to one another, so the modulus, and any slope per GPa, is rough.", "The remaining notes are on the crystal's structure and ground state.", "A real form can lie above another if it is made at high pressure or temperature. DFT can also misrank two forms, as r²SCAN puts rutile above anatase, and hcp Co above bcc.", "r²SCAN+rVV10 can give a metal moments that are too large, or that the real one lacks, and can choose the wrong order."], "caution": "The crystal's structure or ground state is in some doubt; see the notes after the results.", "values": {"log_moment_slope_with_log_volume": 0.63, "hydrostatic_bulk_modulus_GPa": 35.3}, "structure": {"cell": {"a": 3.257, "c": 5.745}, "sites": [["V", "1a", 0, 0, 0], ["S", "2d", "1/3", "2/3", 0.2473]], "relaxed_in": "r²SCAN+rVV10", "starting_structure": "a calculated one from the Alexandria database"}, "ground_state": {"method": "r²SCAN+rVV10", "program": "dft", "energy_above_hull_meV_per_atom": 27, "magnetic_order": "ferromagnetic", "kind_of_order_is_decided_in_this_method": false}, "notes_on_the_results": {"notes": ["With 2% less and more volume (steps of 0.02 in ln V), and the shape and atoms relaxed, in the same magnetic order, the pressure changes by +0.78 and −0.63 GPa, which is a bulk modulus of 35.3 GPa. Each 1% of volume changes a by 0.13% and c by 0.75%.", "The integral of the spin density's size, which is 0.52 μB per atom, changes by −1.34% when squeezed and by +1.17% when stretched, so d ln m/d ln V is 0.63. The net moment changes by −0.004 and +0.003 μB per formula unit.", "The remaining notes are on the crystal's structure and ground state.", "The crystal's relaxation moved far from the starting structure.", "The crystal's relaxation began in space group C2/m with 3 atoms in the primitive cell, and ended within 0.03 Å of the higher symmetry of space group P-3m1.", "Another structure of this formula, one from the Materials Project in space group P6_3/mmc, lies 13 meV per atom below the crystal.", "The magnetic order is undecided, since the lowest states are too close to rank with confidence.", "The ground state's bands, in r²SCAN+rVV10, touch or overlap only slightly, and that functional can close a real gap."]}, "run_times": {"this_property": ["r²SCAN+rVV10 relaxation in a fixed cell, 9 runs (3 atoms, 4,000 k-points, spin-polarised): from 11 s (1 step) to 70 s (3 steps) on 16 vCPUs, summing to 3.6 min."]}}